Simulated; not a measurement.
{"formula": "VCl2", "space_group": "P-3m1", "property": "electronic permittivity and Born charges", "method": {"name": "HSE06 perturbation theory, with the ions held, on the structure from r²SCAN+U+rVV10 (U = 1 eV on V), in its magnetic order and averaged over that order's domains", "program": "dft", "known_error": "In our tests of HSE06 on 15 magnetic insulators, beside four in which it gave no value or didn't finish, the electronic permittivity was typically 6% from the measured one, and no crystal's mean error was much over 10%, except in two compounds of Eu, whose values were 20 and 51% too high, but no tested crystal was made of layers or chains."}, "notes": ["The indices and the reflectance, at normal incidence, hold well below the gap and above the vibrations, and the polarisability is by Clausius and Mossotti's relation. A single permittivity is a mean over directions, and the single index and the reflectance follow from the mean electronic permittivity. The principal indices are listed lowest first, and the birefringence is their spread.", "Tensors have x along a and y in the plane of a and b, and a Born tensor is that of the atom at its site's listed position, with a row for each direction of the field.", "The structure's stability wasn't tested in HSE06.", "The remaining notes are on the crystal's structure and ground state.", "In our tests on five chlorides and bromides, the gap in r²SCAN with a U was up to 1.5 eV too narrow.", "r²SCAN+U+rVV10 can choose the wrong magnetic order, or give one to a crystal that really has none."], "caution": "The crystal's structure or ground state is in some doubt; see the notes after the results.", "values": {"electronic_permittivity": 3.37, "refractive_index": 1.84, "principal_refractive_indices": [1.705, 1.897, 1.897], "birefringence": 0.193, "reflectance_below_the_gap": 0.087, "electronic_polarisability_Å3_per_formula_unit": 6.8, "electronic_permittivity_tensor": [[3.6, 0, 0], [0, 3.6, 0], [0, 0, 2.91]], "born_charges_e": [{"site": "V", "mean": 1.7, "tensor": [[2.0, 0, 0], [0, 2.0, 0], [0, 0, 1.09]]}, {"site": "Cl", "mean": -0.85, "tensor": [[-1.0, 0, 0], [0, -1.0, 0], [0, 0, -0.54]]}]}, "structure": {"cell": {"a": 3.585, "c": 5.802}, "sites": [["V", "1a", 0, 0, 0], ["Cl", "2d", "1/3", "2/3", 0.2395]], "relaxed_in": "r²SCAN+U+rVV10 (U = 1 eV on V)", "starting_structure": "a calculated one from the Materials Project"}, "ground_state": {"method": "r²SCAN+U+rVV10", "program": "dft", "energy_above_hull_meV_per_atom": 0, "magnetic_order": "antiferromagnetic"}, "notes_on_the_results": {"notes": ["The remaining notes are on the crystal's structure and ground state.", "A non-collinear magnetic order, of which none was calculated, is likely to be lower.", "In its magnetic order, a distortion strains the crystal by up to 0.7% and shifts atoms by up to 0.03 Å, which is averaged out in the structure that is given."]}, "run_times": {"this_property": ["HSE06 single point (12 atoms, 12 k-points, spin-polarised): 18 s on 16 vCPUs (AMD EPYC).", "HSE06 DFPT permittivity and Born charges with their ground state (12 atoms, 12 k-points, further k-points of its own for the field's response, spin-polarised): 4.2 min on 16 vCPUs (AMD EPYC).", "Together these used 72 vCPU-minutes."]}}